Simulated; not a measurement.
{"formula": "Zr4MnPd", "space_group": "P4/mcc", "property": "electric field gradients and quadrupole couplings", "method": {"name": "r²SCAN", "program": "our DFT code", "known_error": "In our tests on 74 crystals, none a known magnet or with a U, 83 quadrupole couplings lay typically 10% from the measured ones, but small ones can be far off, and in four salts with nearly degenerate d orbitals Fe's Mössbauer splittings were mostly 1.6 to 3 times too large."}, "notes": ["The gradients are for atoms at rest. Vzz is the tensor's principal value of largest size. A coupling is the size of eQVzz/h, for the isotope's tabulated quadrupole moment Q (Stone, IAEA, INDC(NDS)-0833, 2021).", "The gradient at Pd is what is left of large parts that cancel. In our repeats of gradients over 0.3 × 10²¹ V/m² that passed our other checks, our DFT code's and VASP's sizes differed by over a quarter at 3 of 36 sites of Pd and 12 of 55 of Pt.", "The gradients are those of the magnetic state, whose order, uneven filling of the orbitals or slight distortion can give a site a gradient or an asymmetry that the structure's symmetry forbids. Where it makes a site's atoms differ, the largest is given. An NQR line leaves out the hyperfine field of that order, which would split it.", "The remaining notes are on the crystal's structure and ground state.", "r²SCAN can give a metal moments that are too large, or that the real one lacks, and can choose the wrong order."], "caution": "Some of these results are doubtful; see the notes after them.", "values": {"sites": {"Zr": {"Vzz_1e21_V_per_m2": -6.22, "asymmetry": 0.72, "isotope": "91Zr", "quadrupole_coupling_size_MHz": 26.5, "highest_NQR_line_MHz": 7.33}, "Mn": {"Vzz_1e21_V_per_m2": -1.64, "asymmetry": 0.0, "Vzz_axis": "along c (towards a neighbouring Mn)", "isotope": "55Mn", "quadrupole_coupling_size_MHz": 13.1, "highest_NQR_line_MHz": 3.93}, "Pd": {"Vzz_1e21_V_per_m2": -6.98, "asymmetry": 0.0, "isotope": "105Pd", "quadrupole_coupling_size_MHz": 111, "highest_NQR_line_MHz": 33.4}}}, "structure": {"cell": {"a": 6.703, "c": 5.367}, "sites": [["Zr", "8m", 0.1575, 0.3365, 0], ["Mn", "2a", 0, 0, 0.25], ["Pd", "2c", 0.5, 0.5, 0.25]], "relaxed_in": "r²SCAN", "starting_structure": "a calculated one from the Alexandria database"}, "ground_state": {"method": "r²SCAN", "program": "our DFT code", "energy_above_hull_meV_per_atom": 54, "magnetic_order": "antiferromagnetic"}, "notes_on_the_results": {"notes": ["By Löwdin's projections, Mn's d orbitals hold 5.69 electrons, and dxy + dx²−y² − (dxz + dyz)/2 − dz² is +0.09, with z along the axis of Vzz. These counts move charge from anions to cations, so they compare only between sites with like neighbours, and to about 0.03 electron. A positive imbalance makes Vzz more positive, but uneven p orbitals, which aren't counted, often outweigh it.", "At Zr and Pd, a coarser mesh of k-points may change the gradient by up to a quarter, or by 0.04 × 10²¹ V/m² where it is small."]}, "run_times": {"this_property": ["Our DFT code, r²SCAN single point with electric field gradients, 2 runs (24 atoms, spin-polarised): 37 s (180 k-points) and 66 s (384 k-points) on 16 vCPUs (AMD EPYC).", "Our DFT code, r²SCAN single point (24 atoms, 180 k-points, spin-polarised): 61 s on 16 vCPUs (AMD EPYC).", "Together these used 44 vCPU-minutes."]}}